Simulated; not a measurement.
{"formula": "Nb7Pt", "space_group": "R-3m", "property": "orbital make-up of the electronic states", "method": {"name": "r²SCAN, with Löwdin's projections of the states", "program": "our DFT code", "known_error": "In our tests on 61 crystals, our DFT code and VASP agreed within 0.05 eV on a centre and 1 point on a share nine times in ten, but another choice of orbitals often changes a share by 10 to 60% of itself, and typically moves a centre by 0.1 eV, or by 0.3 for an early metal's d and 0.7 for a metal's p."}, "notes": ["Our DFT code projects the states on free atoms' orbitals, made orthogonal by Löwdin's method, and our own script averages over energy, so counts and shares are approximate.", "A shell's centre is the mean energy of the middle 80% of its filled states, over all its element's atoms, and its marks are the means around their 10% and 90% points. Its count includes its share of the bonds, so a formally empty shell has one too.", "Energies are from the Fermi level, and states are counted down to −12 eV, or −17 for Nb 4d. A shell may have gaps between its marks, so its centre is a mean and needn't be a level. Weight in a distant band can pull a mark far out, and the centre too.", "Densities of states are of both spins, and are converged to about 5%, except beside narrow peaks and in dips. Those at the Fermi level are averaged over about 0.1 eV, so beside a steep edge they take in its tail.", "The rest of the states lies in shells that aren't named, such as most elements' outer s, or in no orbital, as between the atoms. Most metals' empty p shells aren't projected on, so their neighbours' counts and shares take in part of that weight.", "These states are calculated without spin–orbit coupling, which would split Pt 5d."], "values": {"filled_shells": {"Nb 4d": {"electrons_per_atom": 4.2, "centre_eV": -1.91, "lower_mark_eV": -4.0, "upper_mark_eV": -0.5}, "Pt 5d": {"electrons_per_atom": 8.7, "centre_eV": -4.22, "lower_mark_eV": -5.0, "upper_mark_eV": -2.1}}, "states_at_the_fermi_level_per_eV_per_atom": 0.58, "mean_states_per_eV_per_atom_in_ranges_from_the_fermi_level": {"−1.5 to 0 eV": 1.17, "−0.3 to 0 eV": 0.73, "0 to 0.3 eV": 0.72, "0 to 1.5 eV": 0.74}, "shares_at_the_fermi_level_percent": {"Nb 4d": 79, "Pt 5d": 5, "the rest": 16}, "states_at_the_fermi_level_per_eV_per_atom_of_its_element": {"Nb 4d": 0.53, "Pt 5d": 0.21}}, "structure": {"cell": {"a": 9.325, "c": 11.181}, "sites": [["Nb", "6c", 0, 0, 0.1246], ["Nb", "18h", 0.1649, 0.8351, 0.4586], ["Nb", "18h", 0.165, 0.835, 0.958], ["Pt", "6c", 0, 0, 0.3672]], "relaxed_in": "r²SCAN", "starting_structure": "a calculated one from the Alexandria database"}, "ground_state": {"method": "r²SCAN", "program": "our DFT code", "energy_above_hull_meV_per_atom": 29, "magnetic_order": "none"}, "notes_on_the_results": {"notes": ["Within 1.5 eV of the Fermi level the density of states, per eV and atom and averaged over about 0.1 eV, is highest (1.38) at −0.60 eV. It stays above half of that from −2.38 to −0.12 eV, which reaches beyond those 1.5 eV. Within 1.5 eV of the Fermi level it is lowest (0.53) at +0.80 eV.", "The remaining notes are on the crystal's structure and ground state.", "The crystal lies 29 meV per atom above another structure of this formula, one from our own calculations in space group F4_132."]}, "run_times": {"this_property": ["Our DFT code, r²SCAN single point with density of states (16 atoms, 6×6×6 k-mesh, 10×10×10 k-mesh for the density of states): 42 s on 16 vCPUs (Intel Xeon)."]}}